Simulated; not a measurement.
{"formula": "CdIn2GeAs4", "space_group": "I-42m", "property": "dielectric response", "method": {"name": "r²SCAN perturbation theory for the field, and r²SCAN+rVV10 finite displacements for the vibrations, at 0 K", "program": "dft", "known_error": "In our tests against measurements, in r²SCAN, electronic permittivities were typically 5% off (81 crystals)."}, "caution": "Some of these results are doubtful; see the notes after them.", "structure": {"cell": {"a": 6.022, "c": 11.698}, "sites": [["Cd", "2a", 0, 0, 0], ["In", "4d", 0, 0.5, 0.25], ["Ge", "2b", 0, 0, 0.5], ["As", "8i", 0.235, 0.235, 0.3812]], "relaxed_in": "r²SCAN+rVV10", "starting_structure": "a calculated one from the Alexandria database"}, "values": {"static_permittivity": null, "electronic_permittivity": null, "ionic_permittivity": null, "refractive_index": null, "principal_refractive_indices": null, "birefringence": null, "reflectance_below_the_gap": null, "electronic_polarisability_Å3_per_formula_unit": null, "static_permittivity_tensor": null, "electronic_permittivity_tensor": null, "born_charges_e": null, "infrared_active_frequencies_cm-1": null, "permittivity_that_each_adds": null, "other_optical_frequencies_cm-1": null, "highest_polar_longitudinal_frequency_cm-1": null}, "ground_state": {"method": "r²SCAN+rVV10", "program": "dft", "energy_above_hull_meV_per_atom": 6, "magnetic_order": "none"}, "notes_on_the_results": {"notes": ["The numbers that follow are only as calculated, and are too unsure to count as results. In r²SCAN+rVV10 the least direct gap is only 0.14 eV, which is too small for us to rely on the response to a field. The response to a field didn't converge with the k-points. The DFT code puts the error of ε∞ at 5.4.", "Electronic permittivity ε∞, with the ions held: 13.74 in the plane of a and b and 14.05 along c, with a mean of 13.84. Well below the gap and above the vibrations, the mean gives a refractive index of 3.720, and the birefringence is 0.043, with the higher index for a field along c. The least direct gap is only 0.14 eV in r²SCAN, whose gaps are usually too narrow, so the electronic permittivity and the figures that follow from it may be too large. In our tests r²SCAN's ε∞ was 7% above measurement in GaAs, but 29% in Cu₂O, whose band edge has d states.", "Born charges in e, as means over directions: Cd +2.19 (principal values +1.84, +2.36 and +2.36), In +2.59, Ge +2.07, As −2.36 (principal values −2.58, −2.33 and −2.16).", "Static permittivity, with the ions free and the cell held: 16.6 in the plane of a and b and 16.4 along c, with a mean of 16.5. Of the 2.70 that the ions add to the mean permittivity, 0.72 comes from the vibration at 220 cm⁻¹ (kinetic energy 67% As and 33% In), 0.51 from that at 202 cm⁻¹ (68% As, 21% In and 11% Cd) and 0.50 from that at 258 cm⁻¹ (52% Ge and 47% As). The lowest vibration that adds 0.1 or more is at 85 cm⁻¹ (48% In, 34% As and 17% Ge), and adds 0.14. The polar vibrations' mean frequency, weighted by what each adds and taken over inverse squares, is 183 cm⁻¹. That leaves out those under 85 cm⁻¹, which together add only 0.06.", "Optical vibrations at Γ, without the longitudinal shift, in cm⁻¹: 48* (×2), 65, 70*, 85* (×2), 151* (×2), 181*, 184, 186, 202*, 205, 205* (×2), 220* (×2), 236, 258* (×2), 258*. Those marked * are infrared-active. The lowest optical vibration's kinetic energy is 36% Cd, 31% As and 31% In, and the highest one's 50% As and 49% Ge. With the field that a long polar wave brings, the highest frequency in any direction is 267 cm⁻¹.", "The remaining notes are on the crystal's structure and ground state.", "In r²SCAN+rVV10, a gap as narrow as this crystal's is often half the real one, or less."]}, "run_times": {"this_property": ["r²SCAN+rVV10 finite-difference Γ-point phonons with their ground state (8 atoms, 200 k-points): 3.1 min on 16 vCPUs (AMD EPYC).", "r²SCAN DFPT permittivity and Born charges with their ground state, 2 runs (8 atoms): 24 min (200 k-points, 6,336-point non-uniform k-mesh for the field's response in a reduced basis) and 73 min (800 k-points) on 32 vCPUs (AMD EPYC).", "Together these used 53 vCPU-hours."]}}